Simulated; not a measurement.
{"film": "amorphous In–Ga–Zn oxide (In:Ga:Zn = 4:1:1)", "defect": "an oxygen vacancy", "method": "Plane-wave PAW DFT in VASP 6.6.1, with the potentials In_d, Ga_d_GW, Zn, O and H, at 450 eV, in a periodic amorphous cell of about 72 metal atoms, made self-consistent at the one k-point (¼, ¼, ¼). Each run begins with a rough one in PBEsol, which in a charged cell gives a BRMIX warning, as it starts from neutral atoms. Every run is a single point at a structure that r²SCAN relaxed in our DFT code, in a cell that a learned potential had quenched. A defect's structure is a minimum from a search about one site. It needn't be the lowest there, nor its charge the stable one. The cell has one defect for about 100 O, and a uniform background cancels any charge. Its O are matched to the perfect film's by the least movement, which also names any vacant site, and a distance from the defect is from the nearest of that site and its H. r²SCAN and LAK are meta-GGAs, and HSE06 is a screened hybrid. A quadrupole coupling, as NMR sees it, is C_Q = eQV_zz/h, where V_zz is the largest principal value in size of the electric field gradient at the nucleus, with the atoms at rest and no spin. η is that tensor's asymmetry, from 0 to 1, and near 1 the sign of C_Q means little. Q is 2.85783 for ²H, −25.58 for ¹⁷O, 772 for ¹¹⁵In, 107 for ⁷¹Ga and 122 for ⁶⁷Zn, in mb (Pyykkö, Mol. Phys. 116, 1328, 2018), the last good to 8%. The cores are frozen, so their polarisation is left out. The atoms described are any H, any hydroxyl's O, the nearest metal to any H on metal and, where electrons are trapped, the nearby metal or pair of metals whose spheres gain most s electrons in r²SCAN. Beside an H, those must also match the metals that hold the electrons in our DFT code. If that leaves no O or no metal, the most changed one is added, which is that within 4 Å whose 1s level the defect moves most, up or down. In, Ga and Zn count as bonded to O within 2.65, 2.35 and 2.5 Å, and to H within 2.45, 2.2 and 2.25, and H to O within 1.3.", "film's_making": "The film is modelled by 7 cubic, periodic and stoichiometric cells of 174 atoms, with no surface and no hydrogen of their own. A learned potential cooled each from a melt, at 10 K/ps from 1,900 to 700 K, at no pressure. 1 more of this film's cells was dropped for beginning to crystallise. r²SCAN relaxed the cells to zero pressure, though a cube keeps a shear stress of about 1 GPa, and aged them: it put a vacancy (neutral, and +2) or a proton at each O, or a hydride beside each metal atom, relaxed, undid that and relaxed again, and kept any form that was over 0.04 eV lower with no O–O or metal–metal bond. A wider search can still find lower ones. A sputtered or ALD film isn't made so, and its structure may differ.", "known_errors": "Against PySCF's r²SCAN with all electrons in 11 small molecules, the gradients at In, Ga and Zn were on average 10 to 12% too small with the usual potentials, and 2 to 4% with semicore ones, which free the next s and p shells. With either they were about 4% too small at O, and 3% too large at H. In four cells of amorphous InGaZnO₄, semicore potentials raised In's by 10%, Ga's by 9% and Zn's by 4%. No value here is corrected for that. In five defects' cells with the usual potentials, a cutoff of 600 eV or four k-points moved an element's in r²SCAN by under 1% on average. No larger cell was tried, and no second code has repeated a film.", "lab_check": "Against seven measured couplings of Zn, Ga and O in crystalline oxides and hydroxides, r²SCAN's median miss was 20%, which misses our bar of 15%, LAK's 20% and HSE06's 18%. r²SCAN's were 20 to 26% too small at three Ga, 43% at the one Zn, and up to 17% too large at three O. With semicore potentials, which we tried afterwards, its median miss was 18%. We found none at In or H, or in a film.", "series": "Quadrupole couplings: oxygen vacancies in amorphous In–Ga–Zn oxide (In:Ga:Zn = 4:1:1)", "cell": {"name": "cell 3, site 84", "atoms_with_no_defect": "In48 Ga12 Zn12 O102", "side_Å": 13.18, "film's_density_g/cm³": 6.37}, "charge": "+2", "metals_about_the_vacant_site_in_the_perfect_film": "In3Ga", "atoms_within_4_Å_of_the_defect_or_described_below,_by_their_numbers_in_this_cell,_xyz_in_Å": "the vacant site: 0.00 0.00 0.00; In 10: -1.44 0.73 1.46; Ga 58: -1.51 -0.91 -1.39; O 105: -0.01 -1.96 -1.15; O 110: 0.64 0.95 2.06; In 16: 0.22 2.09 -1.20; O 146: -0.94 0.57 -2.27; O 74: -2.62 -0.30 -0.01; In 22: 2.44 0.34 1.02; O 93: 2.00 -1.64 0.82; O 103: 2.17 1.67 -0.55; O 152: -1.35 2.47 0.11; Zn 66: 1.88 -1.99 -1.31; O 80: -0.91 -1.10 2.70; In 46: 0.40 -2.48 1.82; Ga 57: -0.96 -3.63 -1.14; O 139: -2.42 -2.51 -1.87", "about_this_form": ["The film doesn't go back once this defect is undone, so its changes include a lasting rearrangement."], "nuclei": [{"nucleus": "¹⁷O of atom 146", "is": "the most changed O within 4 Å", "neighbours_(and_how_many_O_each_metal_has)": "Ga at 1.81 Å (4 O), In at 2.18 Å (6 O), In at 2.20 Å (5 O)", "from_the_defect_Å": 2.52, "in_the_perfect_film": "Ga at 1.83 Å (5 O), In at 2.09 Å (6 O), In at 2.18 Å (5 O)", "moved_from_there_Å": 0.21, "in_the_perfect_film_in_r²SCAN": {"C_Q_MHz": 4.63, "η": 0.17}, "C_Q_MHz": {"r²SCAN": 5.93, "LAK": 5.55, "HSE06": 6.14}, "η": {"r²SCAN": 0.3, "LAK": 0.31, "HSE06": 0.29}}, {"nucleus": "¹¹⁵In of atom 10", "is": "the most changed metal within 4 Å", "neighbours": "O at 2.11, 2.15, 2.17, 2.21 and 2.27 Å; nearest metal Ga at 3.29 Å", "from_the_defect_Å": 2.17, "in_the_perfect_film": "O at 2.11, 2.14, 2.23, 2.25, 2.30 and 2.34 Å; nearest metal Ga at 3.10 Å", "moved_from_there_Å": 0.09, "in_the_perfect_film_in_r²SCAN": {"C_Q_MHz": -206, "η": 0.41}, "C_Q_MHz": {"r²SCAN": -129, "LAK": -127, "HSE06": -138}, "η": {"r²SCAN": 0.32, "LAK": 0.33, "HSE06": 0.32}}], "other_atoms_within_4_Å": {"columns": "the atom (and its neighbours), its distance from the defect in Å, C_Q in MHz in the perfect film in r²SCAN, the same here in r²SCAN, LAK and HSE06, and η here in r²SCAN", "rows": ["Ga 58 (4 O, was 5 O) 2.25 13.0 29.2 29.3 30.0 0.32", "O 105 (Ga2Zn) 2.28 3.48 4.66 4.37 4.83 0.44", "O 110 (In3, was In3Zn) 2.36 -2.01 5.62 5.30 5.88 0.21", "In 16 (5 O) 2.42 209 310 307 325 0.88", "O 74 (InGaZn2) 2.64 -1.97 3.73 3.48 3.92 0.43", "In 22 (5 O, was 6 O) 2.67 -255 -217 -214 -228 0.30", "O 93 (In3Zn) 2.72 2.96 2.84 2.57 3.06 0.80", "O 103 (In3) 2.79 2.73 -3.07 -3.00 -3.17 0.74", "O 152 (In4) 2.82 2.91 3.91 3.69 4.11 0.33", "Zn 66 (4 O) 3.04 22.9 26.2 26.7 26.8 0.89", "O 80 (In4) 3.05 -2.95 3.61 3.39 3.78 0.79", "In 46 (4 O) 3.10 64 -65 -64 -70 0.76", "Ga 57 (5 O) 3.93 -6.3 13.8 13.8 14.2 0.28", "O 139 (In2Ga2) 3.95 3.83 4.18 3.94 4.37 0.66"]}, "run_times": ["r²SCAN ground state, with core levels and field gradients, in VASP, 2 runs (173 to 174 atoms): 561 to 816 s each on 16 vCPUs (AMD EPYC).", "LAK ground state, with core levels and field gradients, in VASP (173 atoms): 916 s on 16 vCPUs (AMD EPYC).", "HSE06 ground state, with core levels and field gradients, in VASP (173 atoms): 2,570 s on 16 vCPUs (Intel Xeon)."]}